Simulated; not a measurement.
{"formula": "Ba6SrZr(BO3)6", "space_group": "R-3", "property": "point defect", "of": {"defect": "Al on Zr's site"}, "method": {"name": "DD-RSH-CAM supercell at one k-point, with the atoms held where r²SCAN left them after a search in PBEsol, and corrected for its size", "program": "VASP 6.6.1, with our DFT code for the band gap and the permittivities, and pydefect 0.10.1 for the correction", "known_error": "Four deep acceptors' levels were 0.4 to 1.2 eV deeper than measured."}, "notes": ["Charges from +1 to −1 were calculated, in a supercell of 64 atoms whose images lie 9.9 Å apart. There, at one mean-value k-point, away from Γ, VASP relaxed eight defect structures with PBEsol, and then, with r²SCAN, the best at each charge that the defect held. A relaxation stops, often at its first step in the second functional, once it is predicted to gain under 4 meV more in the first or 8 meV in the second, and that gain is counted. One that runs out of steps may have up to 50 meV left. The size correction (after Kumagai and Oba) uses a static permittivity of 11.6 to 12.1 by axis.", "VASP then ran DD-RSH-CAM on three of the defect's structures and on the perfect cell, with the atoms held. Those are the states that were stable in r²SCAN or might become so, and the hybrid hasn't tested any other charge. The valence-band top is the perfect cell's highest level, moved by r²SCAN's step from its k-point to the true top, and the gap of 8.0 eV is DD-RSH-CAM's by our DFT code. DD-RSH-CAM's share of exact exchange falls from 100% at short range to 32% at long range, which is the inverse of the crystal's electronic permittivity, and is half way between at 0.3 Å. Where a band edge is made of d levels whose shell isn't full, DD-RSH-CAM's gap can be far too wide: by 1 to 3 eV in the monoxides from MnO to NiO (Liu et al., 2020, J. Phys.: Condens. Matter 32, 015502). In our tests it is 0.7 eV too wide in TiO₂, whose shell is empty, and in LiCoO₂, whose cobalt has no moment, it is 6.5 eV where HSE06 gives 4.2.", "Only the nearest neighbours are listed, so longer bonds may be left out.", "The remaining notes are on the crystal's structure and ground state.", "The gap in r²SCAN is typically 20 to 30% too narrow, by our tests."], "caution": "Some of these results are doubtful; see the notes after them.", "values": {"host_band_gap_eV": 7.97, "stable_charges": [0, -1], "further_charges_may_be_stable": true, "transition_levels": [{"charges": "0/-1", "above_valence_band_eV": 2.22, "below_conduction_band_eV": 5.74}]}, "structure": {"cell": {"a": 12.982, "c": 9.627}, "sites": [["Ba", "18f", 0.0371, 0.4678, 0.3092], ["Sr", "3a", 0, 0, 0], ["Zr", "3b", 0, 0, 0.5], ["B", "18f", 0.0596, 0.1925, 0.2433], ["O", "18f", 0.0092, 0.2575, 0.1995], ["O", "18f", 0.0377, 0.8692, 0.1605], ["O", "18f", 0.0423, 0.1517, 0.3822]], "relaxed_in": "r²SCAN", "starting_structure": "a calculated one from the Materials Cloud three-dimensional crystals database, as copied in the data set Massive Atomic Diversity"}, "ground_state": {"method": "r²SCAN", "program": "our DFT code", "energy_above_hull_meV_per_atom": 0, "magnetic_order": "none"}, "notes_on_the_results": {"notes": ["As the Fermi level rises through the gap, the defect's charge goes from 0 to −1. (0/−1) lies 2.22 eV above the valence-band top and 5.74 eV below the conduction-band bottom. No positive state was found to be stable in the gap (but no starting structure put a second hole into the first one's distortion).", "Counting from the valence-band top, the study from r²SCAN's energies, in HSE06's gap of 5.9 eV, has (0/−1) at 1.50 eV. That puts (0/−1) 4.38 eV below HSE06's conduction-band bottom. That study's energy at a charge of 0 isn't plain r²SCAN's, whose self-interaction tends to spread a carrier. The trapped hole's energy is taken from its orbital, as calculated in the same structure without that carrier.", "At a charge of −1, it has 6 O at 1.95 Å, where Zr had 6 O at 2.09 Å. At a charge of 0, with one unpaired electron and 93% of the atoms' spin on two O, it has 6 O at 1.92 to 1.98 Å, where Zr had 6 O at 2.09 Å.", "At a charge of 0, DD-RSH-CAM leaves a force of 1.0 eV/Å, net of any in the perfect cell, on an atom, so that state might gain up to some tenths of an eV by relaxing. With self-interaction taken out, the study in r²SCAN traps a hole 1.50 eV from the valence-band top, at a charge of 0. Methods can differ by half an eV or more on such a carrier, even on one structure."]}, "run_times": {"this_property": ["Our DFT code, r²SCAN DFPT permittivity and Born charges with their ground state (32 atoms, 3×3×3 k-mesh, further k-points of its own for the field's response): 21 s on 16 vCPUs (AMD EPYC).", "Our DFT code, RPA@r²SCAN dielectric matrix at one q-point with its ground state (32 atoms, 1 k-point, 1,954 empty bands, 150 eV screening cutoff): 53 s on 16 vCPUs (AMD EPYC).", "Our DFT code, DD-RSH-CAM single point (32 atoms, 3×3×3 k-mesh): 2.3 min on 16 vCPUs (AMD EPYC).", "Our DFT code, DD-RSH-CAM's screened stand-in single point with band energies (32 atoms, 3×3×3 k-mesh, bands at 2 k-points): 3.4 min on 16 vCPUs (AMD EPYC).", "Our DFT code, r²SCAN single point (32 atoms, 3×3×3 k-mesh): 8 s on 4 vCPUs (AMD EPYC).", "Our DFT code, HSE06 single point with band energies (32 atoms, 3×3×3 k-mesh, bands at 2 k-points): 2.4 min on 16 vCPUs (AMD EPYC).", "Our DFT code, r²SCAN single point with band energies (32 atoms, 54 k-points, bands at 4 k-points): 21 s on 4 vCPUs (Intel Xeon 6975P-C).", "Our DFT code, r²SCAN DFPT Γ-point phonons, permittivity and Born charges with their ground state (32 atoms, 3×3×3 k-mesh, further k-points of its own for the field's response): 65 s on 16 vCPUs (AMD EPYC).", "pydefect, finite-size charge corrections, 14 runs: 2 to 4 s each on 4 vCPUs, summing to 34 s.", "Its runs, timed or not, include those on the perfect crystal, and the semilocal search for the defect's structures."]}}